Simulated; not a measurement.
{"formula": "Rb3Li2TiF9", "space_group": "P-3m1", "property": "spin–orbit splittings at the band edges", "method": {"name": "r²SCAN with spin–orbit coupling", "program": "dft", "known_error": "In our tests on 11 semiconductors with no atom heavier than tellurium, r²SCAN's split-off energies were typically 5% under the measured ones (in Carrier and Wei, arXiv:cond-mat/0403409), while its gaps are usually too narrow, and its spin splittings have had only one test against measurement (Sakano et al., arXiv:1205.3005)."}, "notes": ["The bands, and so the gap, were made self-consistent with spin–orbit coupling, with no atom moved.", "The crystal has an inversion, which with time reversal keeps every level twofold, so no band's spins are split.", "The remaining notes are on the crystal's structure and ground state.", "The gap of a halide in r²SCAN is typically 25 to 35% too narrow, by our tests."], "values": {"r²SCAN_gap_without_the_coupling_eV": 3.92, "r²SCAN_gap_with_the_coupling_eV": 3.91, "valence_top_at": "A", "conduction_bottom_at": "Γ", "valence_spin_splitting_meV": 0, "valence_spin_splitting_coefficient_α_eV_Å": 0, "conduction_spin_splitting_meV": 0, "conduction_spin_splitting_coefficient_α_eV_Å": 0}, "structure": {"cell": {"a": 5.876, "c": 7.453}, "sites": [["Rb", "1a", 0, 0, 0], ["Rb", "2d", "1/3", "2/3", 0.3094], ["Li", "2d", "1/3", "2/3", 0.9035], ["Ti", "1b", 0, 0, 0.5], ["F", "3e", 0.5, 0, 0], ["F", "6i", 0.1506, 0.8494, 0.6447]], "relaxed_in": "r²SCAN", "starting_structure": "a calculated one from the Alexandria database"}, "ground_state": {"method": "r²SCAN", "program": "dft", "energy_above_hull_meV_per_atom": 22, "magnetic_order": "none"}, "notes_on_the_results": {"notes": ["Without the coupling, the valence edge at A has three levels within 37 meV. With it, the second pair of levels there lies 14 meV lower than the first, and the third 62 meV lower. The closest fit to one threefold level has a split-off energy of 49 meV. That doesn't count as a value, since the fit misses one of the levels by 8.0 meV.", "Without the coupling, the conduction edge at Γ has three levels within 20 meV. With it, the second pair of levels there lies 16 meV higher than the first, and the third 46 meV higher. The closest fit to one threefold level has a split-off energy of 35 meV, with the reverse of the coupling's sign in p orbitals. That doesn't count as a value, since unrelated levels can fit so small an energy by chance."]}, "run_times": {"this_property": ["r²SCAN+SOC single point with band energies (15 atoms, 48 k-points, with a search for the band edges over many further k-points): 9 s on 16 vCPUs (Intel Xeon)."]}}